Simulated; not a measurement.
{"formula": "Sc3Sb2P", "space_group": "Fddd", "property": "orbital make-up of the electronic states", "method": {"name": "r²SCAN, with Löwdin's projections of the states", "program": "our DFT code", "known_error": "In our tests on 61 crystals, our DFT code and VASP agreed within 0.05 eV on a centre and 1 point on a share nine times in ten, but another choice of orbitals often changes a share by 10 to 60% of itself, and typically moves a centre by 0.1 eV, or by 0.3 for an early metal's d and 0.7 for a metal's p."}, "notes": ["Our DFT code projects the states on free atoms' orbitals, made orthogonal by Löwdin's method, and our own script averages over energy, so counts and shares are approximate.", "A shell's centre is the mean energy of the middle 80% of its filled states, over all its element's atoms, and its marks are the means around their 10% and 90% points. Its count includes its share of the bonds, so a formally empty shell has one too.", "Energies are from the Fermi level, and states are counted down to −17 eV. A shell may have gaps between its marks, so its centre is a mean and needn't be a level. Weight in a distant band can pull a mark far out, and the centre too.", "Densities of states are of both spins, and are converged to about 5%, except beside narrow peaks and in dips. Those at the Fermi level are averaged over about 0.1 eV, so beside a steep edge they take in its tail.", "The rest of the states lies in shells that aren't named, such as most elements' outer s, or in no orbital, as between the atoms. Most metals' empty p shells aren't projected on, so their neighbours' counts and shares take in part of that weight.", "The d shell of Sc is wide enough to take in part of the neighbours' states, so its weight in the filled states and at the Fermi level can be too high.", "These states are calculated without spin–orbit coupling, which would split Sb 5p."], "structure": {"origin_choice": 2, "cell": {"a": 8.078, "b": 11.402, "c": 24.028}, "sites": [["Sc", "16e", 0.3503, 0.125, 0.125], ["Sc", "32h", 0.1143, 0.3651, 0.2128], ["Sb", "16g", 0.125, 0.125, 0.3773], ["Sb", "16g", 0.125, 0.125, 0.5446], ["P", "16g", 0.125, 0.125, 0.0415]], "relaxed_in": "r²SCAN", "starting_structure": "a calculated one from the Alexandria database"}, "values": {"filled_shells": {"Sc 3d": {"electrons_per_atom": 1.8, "centre_eV": -2.33, "lower_mark_eV": null, "upper_mark_eV": -0.8}, "Sb 5s": {"electrons_per_atom": 1.6, "centre_eV": -9.29, "lower_mark_eV": -10.0, "upper_mark_eV": -7.8}, "Sb 5p": {"electrons_per_atom": 4.0, "centre_eV": -2.42, "lower_mark_eV": -4.1, "upper_mark_eV": -1.0}, "P 3p": {"electrons_per_atom": 4.2, "centre_eV": -2.96, "lower_mark_eV": -4.2, "upper_mark_eV": -1.8}}, "states_at_the_fermi_level_per_eV_per_atom": 0.15, "mean_states_per_eV_per_atom_in_ranges_from_the_fermi_level": {"−1.5 to 0 eV": 0.39, "−0.3 to 0 eV": 0.16, "0 to 0.3 eV": 0.18, "0 to 1.5 eV": 0.44}, "shares_at_the_fermi_level_percent": {"Sc 3d": 64, "Sb 5p": 26, "P 3p": 5, "the rest": 5}, "states_at_the_fermi_level_per_eV_per_atom_of_its_element": {"Sc 3d": 0.19, "Sb 5s": 0.001, "Sb 5p": 0.11, "P 3p": 0.048}}, "ground_state": {"method": "r²SCAN", "program": "our DFT code", "energy_above_hull_meV_per_atom": 40, "magnetic_order": "none"}, "notes_on_the_results": {"notes": ["Part of Sc 3d lies far down, among the s bands, which pull its lower mark down to −6.6 eV, so that isn't given as a value.", "Within 1.5 eV of the Fermi level the density of states, per eV and atom and averaged over about 0.1 eV, is highest (0.86) at the upper end of that range. Within 1.5 eV of the Fermi level it is lowest (0.15) at the Fermi level."]}, "run_times": {"this_property": ["Our DFT code, r²SCAN single point with density of states (24 atoms, 6×6×6 k-mesh, 11×11×11 k-mesh for the density of states): 3.8 min on 16 vCPUs (Intel Xeon)."]}}